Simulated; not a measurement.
{"formula": "CoCr3Te8", "space_group": "C2/m", "property": "orbital make-up of the electronic states", "method": {"name": "r²SCAN+rVV10, with Löwdin's projections of the states", "program": "our DFT code", "known_error": "In our tests on 61 crystals, our DFT code and VASP agreed within 0.05 eV on a centre and 1 point on a share nine times in ten, but another choice of orbitals often changes a share by 10 to 60% of itself, and typically moves a centre by 0.1 eV, or by 0.3 for an early metal's d and 0.7 for a metal's p."}, "notes": ["Our DFT code projects the states on free atoms' orbitals, made orthogonal by Löwdin's method, and our own script averages over energy, so counts and shares are approximate.", "A shell's centre is the mean energy of the middle 80% of its filled states, over all its element's atoms, and its marks are the means around their 10% and 90% points. Its count includes its share of the bonds, so a formally empty shell has one too.", "Energies are from the Fermi level, and states are counted down to −12 eV, or −17 for Cr 3d, Te 5s and Te 5p. A shell may have gaps between its marks, so its centre is a mean and needn't be a level. Weight in a distant band can pull a mark far out, and the centre too.", "Densities of states are of both spins, and are converged to about 5%, except beside narrow peaks and in dips. Those at the Fermi level are averaged over about 0.1 eV, so beside a steep edge they take in its tail.", "The rest of the states lies in shells that aren't named, such as most elements' outer s, or in no orbital, as between the atoms. Most metals' empty p shells aren't projected on, so their neighbours' counts and shares take in part of that weight.", "These states are calculated without spin–orbit coupling, which would split Te 5p.", "The remaining notes are on the crystal's structure and ground state.", "r²SCAN+rVV10 can give a metal moments that are too large, or that the real one lacks, and can choose the wrong order."], "structure": {"cell": {"a": 13.297, "b": 7.678, "c": 8.915, "beta": 138.38}, "sites": [["Co", "2a", 0, 0, 0], ["Cr", "2b", 0, 0.5, 0], ["Cr", "4e", 0.25, 0.25, 0], ["Te", "4i", 0.0354, 0, 0.7513], ["Te", "4i", 0.4633, 0, 0.2583], ["Te", "8j", 0.2024, 0.2401, 0.2449]], "relaxed_in": "r²SCAN+rVV10", "starting_structure": "a calculated one, made by putting other elements into a structure from the Materials Project or the Crystallography Open Database and relaxing it with the learned potential PET-OMat"}, "values": {"filled_shells": {"Co 3d": {"electrons_per_atom": 7.9, "centre_eV": -1.55, "lower_mark_eV": -3.2, "upper_mark_eV": -0.5}, "Cr 3d": {"electrons_per_atom": 5.0, "centre_eV": -1.9, "lower_mark_eV": -4.2, "upper_mark_eV": -0.8}, "Te 5s": {"electrons_per_atom": 1.8, "centre_eV": -11.07, "lower_mark_eV": -12.2, "upper_mark_eV": -7.9}, "Te 5p": {"electrons_per_atom": 4.3, "centre_eV": -2.72, "lower_mark_eV": -4.8, "upper_mark_eV": -0.7}}, "states_at_the_fermi_level_per_eV_per_atom": 0.48, "mean_states_per_eV_per_atom_in_ranges_from_the_fermi_level": {"−1.5 to 0 eV": 1.08, "−0.3 to 0 eV": 0.51, "0 to 0.3 eV": 0.44, "0 to 1.5 eV": 0.31}, "shares_at_the_fermi_level_percent": {"Te 5p": 65, "Cr 3d": 16, "Co 3d": 14, "Te 5s": 1, "the rest": 3}, "states_at_the_fermi_level_per_eV_per_atom_of_its_element": {"Co 3d": 0.82, "Cr 3d": 0.31, "Te 5s": 0.011, "Te 5p": 0.47}}, "ground_state": {"method": "r²SCAN+rVV10", "program": "our DFT code", "energy_above_hull_meV_per_atom": 47, "magnetic_order": "antiferromagnetic"}, "notes_on_the_results": {"notes": ["Within 1.5 eV of the Fermi level the density of states, per eV and atom and averaged over about 0.1 eV, is highest (1.59) at −1.20 eV. Within 1.5 eV of the Fermi level it is lowest (0.12) at +1.00 eV."]}, "run_times": {"this_property": ["Our DFT code, r²SCAN+rVV10 single point with density of states (24 atoms, 108 k-points, 600-point k-mesh for the density of states, spin-polarised): 3.9 min on 16 vCPUs (AMD EPYC)."]}}